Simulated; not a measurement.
{"formula": "LuCuO2", "space_group": "R-3m", "property": "relaxed structure and formation energy", "method": {"name": "r²SCAN", "program": "dft", "known_error": "On oxides and halides in our tests, it missed measured formation enthalpies by 0.07 eV per atom and volumes by 1% on average. Its competing phases and elements may have used one too. Put on one zero, their energies agreed within 0.13 meV per atom in nine of ten, but about one magnetic run in fifty ended in another state."}, "notes": ["A learned potential took the relaxation's first steps, and DFT finished it. No distortion of lower symmetry was looked for, except any that an order of spins or orbitals brings, so the crystal may be unstable against one.", "The hull is built from a list of measured and predicted phases of these elements, in the same method. Most of those were relaxed by a learned potential and then loosely by DFT, which in a few left the potential's cell as it was.", "In our tests the cohesive energies of 22 transition metals missed by 0.4 eV per atom on average, and a compound carries its elements' errors in proportion.", "The formation energy is relative to hcp Lu (ferromagnetic in r²SCAN, unlike the real metal; the moments lower that metal by about 25 meV per Lu atom), fcc Cu and O₂ molecules.", "r²SCAN binds monovalent Cu in oxides too weakly against divalent Cu and the metal, by about 0.1 eV for each Cu atom in our test against measurement. So it makes Cu₂O unstable against CuO and Cu, though the real one is stable.", "r²SCAN puts Cu's and Ag's filled d levels too high, so such a compound's gap is typically 0.8 to 1.5 eV too narrow, and can close."], "values": {"formation_energy_eV_per_atom": -2.574, "energy_above_hull_meV_per_atom": 31, "cohesive_energy_eV_per_atom": 6.05, "band_gap_eV": 2.75, "gap_is_direct": false, "least_direct_gap_eV": 2.98, "density_g_per_cm3": 7.76, "volume_Å3_per_atom": 14.47, "magnetic_order": "none", "dimensions_of_bonding": 3, "is_polar": false, "nearest_neighbours_Å": {"Cu–O": 1.82, "Lu–O": 2.23}, "neighbours": {"Lu": "6 O at 2.23 Å [LuO₆ octahedron, angles 80 to 100°]", "Cu": "2 O at 1.82 Å (180° apart)", "O": "1 Cu at 1.82 Å and 3 Lu at 2.23 Å"}, "shortest_distances_of_other_pairs_Å": {"Lu–Lu": 3.43, "Cu–Cu": 3.43, "Lu–Cu": 3.47}, "lowest_mixture_of_other_formulas": [{"formula": "Lu2O3", "space_group": "Ia-3", "share_of_atoms": 0.625, "formation_energy_eV_per_atom": -3.86, "structure_is_from": "the Materials Project"}, {"formula": "CuO", "space_group": "C2/c", "share_of_atoms": 0.25, "formation_energy_eV_per_atom": -0.771, "structure_is_from": "the Materials Project"}, {"formula": "Cu", "share_of_atoms": 0.125}], "energy_above_that_mixture_meV_per_atom": 31}, "structure": {"cell": {"a": 3.427, "c": 17.074}, "sites": [["Lu", "3a", 0, 0, 0], ["Cu", "3b", 0, 0, 0.5], ["O", "6c", 0, 0, 0.3937]], "relaxed_in": "r²SCAN", "before_relaxation": {"source": "a calculated one, made by putting other elements into a structure from the Materials Project or the Crystallography Open Database and relaxing it with the learned potential PET-OMat", "space_group": "R-3m", "cell": {"a": 3.427, "c": 17.171}, "sites": [["Lu", "3a", 0, 0, 0], ["Cu", "3b", 0, 0, 0.5], ["O", "6c", 0, 0, 0.3929]]}}, "notes_on_the_results": {"notes": ["Through its 6 O, Lu shares edges with 6 Lu. That count leaves out Cu.", "Another structure of this formula, one built by analogy in space group P6_3/mmc, lies 1 meV per atom below the crystal, which counts as a tie, and has nearly the same volume.", "The relaxed crystal is itself among the listed phases, one built by analogy.", "No moments survive from a start with parallel spins.", "The band gap is indirect, from a point near k = (0.36, 0.28, 0.5) to Γ. The least direct gap lies at the zone-boundary point k = (0.5, 0, 0.5). Here k is in the reciprocal axes of the conventional cell."]}, "run_times": {"relaxation_and_ground_state": ["The learned potential PET-MAD, first guess at the structure, which DFT may not use (4 atoms): 13 s on 4 vCPUs (AMD EPYC).", "r²SCAN single point, 2 runs (4 atoms): 7 s (864 k-points) and 10 s (196 k-points, spin-polarised) on 4 vCPUs (AMD EPYC).", "r²SCAN relaxation (4 atoms, 196 k-points, 5 steps): 10 s on 4 vCPUs (AMD EPYC).", "r²SCAN single point with band energies, 2 runs (4 atoms, 196 k-points): 5 s (bands at 24 k-points) and 7 s (bands at 99 k-points) on 4 vCPUs (AMD EPYC).", "Together these used 3.5 vCPU-minutes."]}}